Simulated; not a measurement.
{"formula": "AcGaRuO6", "space_group": "P-31c", "property": "band gap", "method": {"name": "HSE06, without phonons or spin–orbit coupling", "program": "dft", "known_error": "In our one test on a magnet of a 4d or 5d metal HSE06's gap was about 2 eV wider than the measured one, and in 44 magnetic insulators of 3d metals it missed by 0.7 eV on average."}, "notes": ["Whether the gap is direct is judged in the zone of the magnetic cell, which is twice as large as the crystal's primitive cell and folds its bands.", "Spin–orbit coupling, which is left out, may change this gap.", "The remaining notes are on the crystal's structure and ground state.", "The magnetic orders were compared without spin–orbit coupling, which is strong on Ru, and can change which is lowest.", "r²SCAN can choose the wrong magnetic order, or give one to a crystal that really has none."], "caution": "Some of these results are doubtful; see the notes after them.", "structure": {"cell": {"a": 5.165, "c": 10.64}, "sites": [["Ga", "2c", "1/3", "2/3", 0.25], ["Ac", "2b", 0, 0, 0], ["Ru", "2d", "2/3", "1/3", 0.25], ["O", "12i", 0.0085, 0.3903, 0.6471]], "relaxed_in": "r²SCAN", "starting_structure": "a calculated one from the Alexandria database"}, "values": {"band_gap_eV": 1.52, "gap_type": "indirect", "least_direct_gap_eV": 1.55, "band_gap_with_spin_orbit_eV": null}, "ground_state": {"method": "r²SCAN", "program": "dft", "energy_above_hull_meV_per_atom": 42, "band_gap_eV": 0.32, "band_gap_with_spin_orbit_eV": 0.32, "magnetic_order": "antiferromagnetic"}, "notes_on_the_results": {"notes": ["HSE06 can hold up moments and open a false gap in a compound of a 4d or 5d metal that is really a metal, as many ruthenates and molybdates are.", "HSE06 with spin–orbit coupling isn't set up here for magnets. The change that the coupling makes in r²SCAN would leave a gap of 1.52 eV, but what it does to this partly filled shell there needn't hold in HSE06.", "The remaining notes are on the crystal's structure and ground state.", "In its magnetic order, a distortion strains the crystal by up to 2.4% and shifts atoms by up to 0.08 Å, which is averaged out in the structure that is given.", "The ground state's band edges weren't searched for again with spin–orbit coupling, so its gap with that may be too wide."]}, "run_times": {"this_property": ["HSE06 single point with band energies (36 atoms, 8 k-points, bands at 3 k-points, spin-polarised): 74 s on 32 vCPUs (Intel Xeon)."]}}